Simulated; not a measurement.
{"formula": "Ti3Nb", "space_group": "Amm2", "property": "plasma frequency and Fermi velocity", "method": {"name": "r²SCAN", "program": "The DFT code and BoltzTraP2 26.3.1", "known_error": "In our tests on 28 metals, its plasma frequencies missed the measured ones by 13% in the median and were mostly too high, most of all in the magnets Fe and FeSn, at 1.7 and 2.6 times the measured."}, "notes": ["BoltzTraP2 interpolated the bands from 1704 irreducible k-points. The sums over the Fermi surface are at 300 K, without spin–orbit coupling. The plasma frequency is Drude's, unscreened. All electrons are taken to have one mean free path λ, which isn't calculated. Correlations that make electrons heavier are left out.", "These are the figures of the magnetic order that is given, and can change much with that order."], "caution": "The crystal's structure or ground state is in some doubt; see the notes after the results.", "structure": {"cell": {"a": 8.927, "b": 3.269, "c": 4.806}, "sites": [["Ti", "2a", 0, 0, 0], ["Ti", "4c", 0.2474, 0, 0.4082], ["Nb", "2b", 0.5, 0, 0.9682]], "relaxed_in": "r²SCAN", "starting_structure": "a calculated one from the Alexandria database"}, "values": {"plasma_frequency_eV": 3.85, "rms_fermi_velocity_1e5_m_per_s": 2.99, "resistivity_times_mean_free_path_1e-16_ohm_m2": 10.5, "lowest_plasma_frequency_eV": 3.02, "highest_plasma_frequency_eV": 4.84, "resistivity_times_mean_free_path_along_best_axis_1e-16_ohm_m2": 6.57, "resistivity_times_mean_free_path_along_worst_axis_1e-16_ohm_m2": 16.3}, "ground_state": {"method": "r²SCAN", "program": "dft", "energy_above_hull_meV_per_atom": 67, "magnetic_order": "antiferromagnetic"}, "notes_on_the_results": {"notes": ["The plasma frequency is 4.84 eV along b, 3.44 along c and 3.02 along a, with a root mean square of 3.85. On their own k-mesh, these sums have 1.11 states per eV and atom at the Fermi level.", "The resistivity times λ is 6.57 × 10⁻¹⁶ Ω m² along b, 13.8 along c and 16.3 along a, with a harmonic mean of 10.5.", "The remaining notes are on the crystal's structure and ground state.", "Learned potentials relaxed some other structures of this formula and put them higher, and DFT didn't calculate them, so one may still be lower.", "DFT often gives a metal weak moments that the real one lacks, so this one's may not be real."]}, "run_times": {"this_property": ["r²SCAN single point with band energies, 8 runs (8 atoms, 1,500 k-points, spin-polarised): from 28 s (bands at 108 k-points) to 68 s (bands at 852 k-points) on 16 vCPUs (AMD EPYC), summing to 6.3 min.", "BoltzTraP2, band interpolation and Boltzmann transport, 4 runs (8 atoms, 24 bands): from 5 s (108 irreducible k-points) to 22 s (1,704 irreducible k-points) on 4 vCPUs (Intel Xeon), summing to 40 s.", "Together these used 1.7 vCPU-hours."]}}